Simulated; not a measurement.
{"step": "CH2C(CH2)NCH* → CH2C(CH2)N* + CH*", "face": "NiSi(010)", "about": "Part of a network of reactions for the thermal atomic layer deposition of NiSi on itself. The slab was cut from the crystal at rev-vdW-DF2's lattice (a = 5.156, b = 3.364, c = 5.600 Å), and is 6.7 Å thick, with its lowest 40% of atoms held and Ni and Si outermost. In rev-vdW-DF2 its surface energy is 16% above that of the lowest face that was tried, (111), at chemical potentials midway between those of the film's equilibria with its two neighbouring solids. In rev-vdW-DF2's tests of this slab with Cl, CO and an adatom, a finer k-mesh than the energies' moved an energy of adsorption by up to 0.01 eV (0.9%), a wider cell (where the site was the same) by 0.05 eV (3.9%), and more held layers by 0.03 eV (2.3%), where the percentages are of those energies' mean size. Large adsorbates in the wide cell also shift the top atoms sideways, by up to 0.5 Å, which those tests don't cover. ", "method": "Plane-wave PAW DFT in our DFT code. rev-vdW-DF2 made the structures and vibrations, from starts that learned potentials proposed, and r²SCAN+rVV10, optB88-vdW and RPBE are single points on those structures. optB88-vdW is close kin to rev-vdW-DF2, so their agreement shows little, and RPBE has no dispersion, so it binds large fragments too weakly. A star marks what is adsorbed. Each fragment is alone in its cell on a clean face, where a film that grows is crowded and rough. Energies are electronic, with no zero-point energy unless they say so. The slab is Ni40Si40, with its lowest 32 atoms held, in a cell of 1.16 nm² by 22.5 Å, with a dipole correction. Its k-mesh is 2×2 shifted for structures and 3×3 shifted for energies, which are extrapolated from a Gaussian smearing of 0.2 eV. Each energy had a search for lower electronic states. rev-vdW-DF2's also tested for a magnet, and the other methods have spin only where it found one. Wavenumbers are with the slab held still, so by the reduced mass the stretch of a bond to one of its atoms is too low, by up to about half where that atom is much the lighter. Reactants and products are each at their lowest found, and apart, from runs that aren't among those timed here. Atoms count as bonded within 1.22 times the sum of their covalent radii plus 0.1 Å, and hollows of different stacking aren't told apart.", "search": "The learned potential PET-MAD began 18 scans and 40 guesses with the bonds half made, and refined the lowest, which it also tried at 24 other places. Another learned potential climbed from 32 copies of the lowest tops. DFT tried 4 of the lowest paths, and a lower one may exist. Moves between sites and conformers are taken to be faster than the step. One calculator jumped between all these structures, which is the likely cause of any warning on its trajectory's energy.", "known_errors": ["Against 15 barriers of small molecules on Ru, Rh, Ir and NiAl, derived from measurements (three are those of functionals that match molecular beams, one of them RPBE), the mean absolute error was 0.41 eV (46% of the mean size) in rev-vdW-DF2, 0.50 (55%) in r²SCAN+rVV10, 0.35 (39%) in optB88-vdW and 0.16 (18%) in RPBE. On average rev-vdW-DF2 put the 7 from the gas 0.56 eV (77%) too low, the 5 splittings on the surface 0.29 eV (31%) too low and the 3 recombinations 0.28 eV (22%) too high. In rev-vdW-DF2, 29 differences between them of over 0.2 eV (0.87 on average) were 58% off, and 86% had the right sign. So rev-vdW-DF2 missed our pass mark (0.2 eV and 25%, with differences under 50% off and 85% right in sign). RPBE met it. Trends between faces are barely tested. No measured case had a halogen, a precursor or a large ligand, or was on Mo or a silicide.", "A random 162 steps were searched again on PET-MAD alone, about three times as hard and from another seed. In rev-vdW-DF2 its top was over 0.1 eV lower (about 14% of a typical barrier) in 24, and that much higher in 11. Only 10 of the lower ones were converged saddles that lead to the products, and those were at most 0.5 eV lower.", "As a test of the program alone, VASP made r²SCAN+rVV10 single points on the same structures for 1099 steps of smaller fragments without spin. Its barriers differed from our DFT code's by a mean 0.004 eV (0.6% of their mean size), and by at most 0.03."], "outcome": "The top is a saddle that was converged on DFT's forces, with a negative curvature along its mode. DFT relaxations from its two sides gave the structures before and after it. Those could stop at 0.05 eV/Å, so either may be a shelf and no true minimum.", "top_above_the_reactants_eV": {"rev-vdW-DF2": 1.15, "r²SCAN+rVV10": 1.14, "optB88-vdW": 1.09, "RPBE": 1.03, "range": "0.12 eV, 11% of their mean size (0.06 eV without RPBE)"}, "reaction_energy_eV": {"rev-vdW-DF2": -0.54, "r²SCAN+rVV10": -0.67, "optB88-vdW": -0.58, "RPBE": -0.62, "range": "0.13 eV, 22% of their mean size (0.13 eV without RPBE)", "signs": "agree"}, "rates": {"about": "By transition-state theory, at kT/h over the highest in free energy of the top and the two sides, with no tunnelling, diffusion or count of equivalent paths. Where two fragments meet, a constant is per site, and is to be multiplied by both coverages. The adsorbate's atoms vibrate harmonically on a rigid slab, with imaginary modes and those under 50 cm⁻¹ raised to that, which understates the entropy of what is loosely bound.", "°C": [200, 300, 400], "forward": {"rev-vdW-DF2_zero_point_change_to_the_top_eV": -0.1, "rev-vdW-DF2_prefactor_over_the_top_at_300_°C_per_s": "9.5e+12", "log10_rate_constant_per_s": {"rev-vdW-DF2": [1.7, 3.8, 5.2], "r²SCAN+rVV10": [1.8, 3.8, 5.2], "optB88-vdW": [2.4, 4.3, 5.7], "RPBE": [3.0, 4.8, 6.1], "range": [1.3, 1.0, 0.9], "range_without_RPBE": [0.7, 0.5, 0.5]}}, "backward": {"rev-vdW-DF2_zero_point_change_to_the_top_eV": -0.03, "rev-vdW-DF2_prefactor_over_the_top_at_300_°C_per_s": "8.7e+12", "log10_rate_constant_per_s": {"rev-vdW-DF2": [-4.8, -1.7, 0.5], "r²SCAN+rVV10": [-6.1, -2.8, -0.4], "optB88-vdW": [-4.6, -1.5, 0.7], "RPBE": [-4.4, -1.3, 0.8], "range": [1.7, 1.5, 1.2], "range_without_RPBE": [1.5, 1.3, 1.1]}}}, "in_rev-vdW-DF2": {"apart": {"CH2C(CH2)NCH*": "C to 1 Si (×2); N to 1 Si; C to 1 Ni", "CH2C(CH2)N*": "C to 1 Si; C to 1 Ni; N to 2 Si", "CH*": "C to 1 Ni and 2 Si"}, "along_the_path": {"before": {"eV_against_the_top_on_the_structures_mesh": -1.05, "parting_C1–N3_Å": 1.47, "bonded": "C to 2 Si; N to 1 Si; C to 1 Ni; C to 1 Si"}, "top": {"eV_against_the_top_on_the_structures_mesh": 0.0, "parting_C1–N3_Å": 2.58, "bonded": "C to 1 Ni and 2 Si; N to 1 Si; C to 1 Ni; C to 1 Si"}, "after": {"eV_against_the_top_on_the_structures_mesh": -0.14, "parting_C1–N3_Å": 3.09, "bonded": "C to 2 Ni and 2 Si; N to 1 Si; C to 1 Si (×2); C to 1 Ni"}}, "at_the_top": {"bonds_to_the_slab_Å": {"C1–Si(s)": [1.87, 2.05], "C1–Ni(s)": [1.95], "N3–Si(s)": [1.7], "C5–Ni(s)": [2.14], "C8–Si(s)": [1.93]}, "own_bonds_Å": {"N3–C4": 1.33, "C4–C5": 1.42, "C4–C8": 1.5}, "bader_charge_e": -2.82, "bader_charges_e": {"C1": -1.32, "N3": -1.46, "C4": 0.51, "C5": -0.16, "C8": -0.62}, "work_function_eV": {"clean": 5.01, "with_it": 4.79}, "d_band_centre_of_the_bonded_atoms_when_clean_eV": -1.77, "largest_move_of_a_slab_atom_Å": 0.38, "wavenumbers_cm-1": "85 142 181 257 298 374 391 458 498 550 581 604 665 698 753 837 867 881 986 1004 1067 1228 1368 1390 1434 2966 2967 3011 3051 3101", "structure_Å": "C1 0.00 0.00 0.85; H2 -0.16 0.22 1.92; N3 0.32 -2.33 1.89; C4 1.39 -3.10 2.08; C5 2.71 -2.58 2.20; H6 2.80 -1.53 2.45; H7 3.46 -3.24 2.64; C8 1.19 -4.57 1.89; H9 0.16 -4.88 2.06; H10 1.90 -5.19 2.47; Si(s) 1.53 0.64 -0.02; Si(s) -0.34 -1.97 0.37; Ni(s) -1.73 -0.15 -0.04; Ni(s) 3.22 -2.71 0.12; Si(s) 1.75 -4.52 0.04"}}, "doubts": ["Some of these results are doubtful; see the notes after them."], "notes_on_the_results": {"doubts": ["On a rigid slab the saddle has no imaginary mode, so its lowest one is left out of the rates."]}, "run_times": ["a search for a fragment's poses with the learned potential PET-MAD (90 atoms): 695 s on 16 vCPUs (AMD EPYC).", "a search for a step's saddles with the learned potential PET-MAD (90 atoms): 605 s on 16 vCPUs (AMD EPYC).", "rev-vdW-DF2 search for a saddle and its ends in our DFT code, with the learned potential PET-MAD choosing the steps, 2 runs (90 atoms): 476 to 1,217 s each on 16 vCPUs (Intel Xeon).", "rev-vdW-DF2 relaxation of a slab in our DFT code (80 atoms): 40 s on 16 vCPUs (Intel Xeon).", "rev-vdW-DF2 single point on a slab in our DFT code, with a search for lower electronic states, 3 runs (80 to 90 atoms): 25 to 550 s each on 16 vCPUs (AMD EPYC, Intel Xeon).", "r²SCAN+rVV10 single point on a slab in our DFT code, with a search for lower electronic states, 2 runs (80 to 90 atoms): 234 to 243 s each on 16 vCPUs (Intel Xeon).", "optB88-vdW single point on a slab in our DFT code, with a search for lower electronic states, 2 runs (80 to 90 atoms): 40 to 48 s each on 16 vCPUs (AMD EPYC, Intel Xeon).", "RPBE single point on a slab in our DFT code, with a search for lower electronic states, 2 runs (80 to 90 atoms): 28 to 53 s each on 16 vCPUs (AMD EPYC).", "searches for saddles and their ends with a learned potential, and not DFT (90 atoms): 19 s on one shared H100.", "rev-vdW-DF2 force constants of an adsorbate by finite differences in our DFT code, 2 runs (90 atoms): 463 to 1,421 s each on 16 vCPUs (AMD EPYC, Intel Xeon)."]}